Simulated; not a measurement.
{"formula": "C8H24Cu5N34", "space_group": "P-1", "property": "band gap and magnetic moments under pressure", "method": {"name": "r²SCAN+rVV10, from cells of slightly less and more volume with the shape and atoms relaxed, at 0 K", "program": "dft", "known_error": "In our tests of r²SCAN on nine mostly stiff crystals without moments, the gap's dE/d ln V was on average 1.0 eV from the measured one and its dE/dP 7 meV per GPa, though a soft crystal's error per GPa can be many times that, and those tests say nothing of a magnet's slopes."}, "notes": ["Its molecules, chains or layers are only weakly bound to one another, so the modulus, and any slope per GPa, is rough.", "The remaining notes are on the crystal's structure and ground state.", "r²SCAN makes azides too stable beside N₂. So an azide can seem stable though the real one would release energy by giving off N₂.", "Without a U, the gap in r²SCAN+rVV10 of a compound with moments on an open d shell can be several times too narrow.", "r²SCAN+rVV10 can choose the wrong magnetic order, or give one to a crystal that really has none."], "caution": "Some of these results are doubtful; see the notes after them.", "values": {"gap_slope_with_pressure_meV_per_GPa": 14.0, "gap_slope_with_log_volume_eV": -0.23, "least_direct_gap_slope_with_log_volume_eV": -0.2, "log_moment_slope_with_log_volume": 0.0, "hydrostatic_bulk_modulus_GPa": 16.2}, "structure": {"cell": {"a": 7.543, "b": 9.247, "c": 11.048, "alpha": 112.08, "beta": 91.33, "gamma": 94.96}, "sites": [["Cu", "1a", 0, 0, 0], ["Cu", "2i", 0.3098, 0.6344, 0.1797], ["Cu", "2i", 0.3595, 0.9031, 0.0543], ["C", "2i", -0.0071, 0.6828, 0.3237], ["C", "2i", 0.1506, 0.751, 0.4212], ["C", "2i", 0.2798, 0.5021, 0.3742], ["C", "2i", 0.4677, 0.746, 0.4534], ["N", "2i", 0.0524, 0.6717, 0.194], ["N", "2i", 0.139, 0.9844, 0.149], ["N", "2i", 0.1524, 0.074, 0.2624], ["N", "2i", 0.1675, 0.1534, 0.371], ["N", "2i", 0.1947, 0.8906, 0.9044], ["N", "2i", 0.1904, 0.7807, 0.802], ["N", "2i", 0.1944, 0.6767, 0.7045], ["N", "2i", 0.1895, 0.277, 0.0438], ["N", "2i", 0.2414, 0.0609, 0.7137], ["N", "2i", 0.2713, 0.5868, 0.9886], ["N", "2i", 0.3057, 0.6617, 0.3725], ["N", "2i", 0.3227, 0.2267, 0.0528], ["N", "2i", 0.3682, 0.5154, 0.9109], ["N", "2i", 0.3877, 0.0886, 0.7536], ["N", "2i", 0.4555, 0.4462, 0.8267], ["N", "2i", 0.4535, 0.1706, 0.0688], ["N", "2i", 0.4568, 0.8816, 0.2104], ["H", "2i", 0.0225, 0.4153, 0.8798], ["H", "2i", 0.0562, 0.4343, 0.6829], ["H", "2i", 0.038, 0.7729, 0.1791], ["H", "2i", 0.1154, 0.2427, 0.6473], ["H", "2i", 0.1204, 0.7515, 0.5175], ["H", "2i", 0.1897, 0.8723, 0.4322], ["H", "2i", 0.1625, 0.4361, 0.3127], ["H", "2i", 0.2632, 0.509, 0.4743], ["H", "2i", 0.3965, 0.4417, 0.3363], ["H", "2i", 0.4181, 0.3176, 0.5848], ["H", "2i", 0.4535, 0.7556, 0.5546], ["H", "2i", 0.4888, 0.8632, 0.4518]], "relaxed_in": "r²SCAN+rVV10", "starting_structure": "a measured one from the Crystallography Open Database"}, "ground_state": {"method": "r²SCAN+rVV10", "program": "dft", "energy_above_hull_meV_per_atom": 376, "band_gap_eV": 0.94, "magnetic_order": "antiferromagnetic", "kind_of_order_is_decided_in_this_method": false}, "notes_on_the_results": {"notes": ["With 2% less and more volume (steps of 0.02 in ln V), and the shape and atoms relaxed, in the same magnetic order, the pressure changes by +0.35 and −0.30 GPa, which is a bulk modulus of 16.2 GPa. Each 1% of volume changes a by 0.20%, b by 0.52% and c by 0.27%, and the angles too.", "The r²SCAN+rVV10 gap changes by +5 meV when squeezed and by −4 meV when stretched, so dE/d ln V is −0.23 eV and dE/dP is 14.0 meV per GPa.", "The least direct gap changes by +4 meV when squeezed and by −4 meV when stretched, so its dE/d ln V is −0.20 eV and its dE/dP is 12.6 meV per GPa.", "The integral of the spin density's size, which is 0.08 μB per atom, changes by 0.00% when squeezed and by 0.00% when stretched, so d ln m/d ln V is 0.00.", "A slope of under 1 eV in the volume is within the method's error, so even its sign is unsure.", "The remaining notes are on the crystal's structure and ground state.", "Its volume ends 6% smaller than in the measured structure from which it began. The calculation leaves out thermal and zero-point expansion.", "The magnetic order is undecided, since the lowest states are too close to rank with confidence.", "The gap depends on the order: in r²SCAN+rVV10 and on the same k-points, another state, with a net moment of 1.0 μB per formula unit, has a gap that is 0.08 eV wider."]}, "run_times": {"this_property": ["r²SCAN+rVV10 relaxation in a fixed cell, 9 runs (142 atoms, 30 k-points, spin-polarised): from 1.7 min (1 step) to 11 min (10 steps) on 16 vCPUs, summing to 55 min.", "r²SCAN+rVV10 single point with band energies, 3 runs (142 atoms, 30 k-points, spin-polarised): from 93 s (bands at 22 k-points) to 3.5 min (bands at 42 k-points) on 16 vCPUs, summing to 7.1 min.", "Together these used 17 vCPU-hours."]}}